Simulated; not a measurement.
{"formula": "Rb2CrCl5", "space_group": "P4/mmm", "property": "refractive index and optical absorption", "method": {"name": "r²SCAN+U+rVV10 by independent particles, moved to HSE06's gap, without excitons, local fields, phonons or spin–orbit coupling", "program": "dft", "known_error": "We have no test on magnets, and in our tests on 54 other crystals with direct gaps over 1.2 eV, it missed the refractive index measured below the gap by 3% on average."}, "notes": ["In a magnet one shift for all transitions is crude, and those within an ion's own shell, which colour many such crystals, are missing.", "The onsets share the error of HSE06's gap. In our tests on 44 magnetic insulators of 3d metals, HSE06 missed the measured gap, mostly an edge of absorption, by 0.7 eV on average, and was usually too wide.", "The remaining notes are on the crystal's structure and ground state.", "In our tests on five chlorides and bromides, the gap in r²SCAN with a U was up to 1.5 eV too narrow.", "r²SCAN+U+rVV10 can choose the wrong magnetic order, or give one to a crystal that really has none."], "values": {"refractive_index_at_long_wavelengths": 1.72, "electronic_permittivity": 2.96, "refractive_index_at_589_nm": 1.76, "birefringence_at_long_wavelengths": 0.007, "birefringence_at_589_nm": 0.002, "abbe_number": 21, "onset_of_direct_absorption_at_1_per_μm_eV": 3.49, "onset_above_band_gap_eV": 0.52, "onset_of_direct_absorption_at_10_per_μm_eV": 3.81, "direct_absorption_at_589_nm_per_μm": 0, "efficiency_of_an_ideal_solar_cell_0.5_μm_thick_by_direct_absorption_percent": 1.3}, "structure": {"cell": {"a": 7.01, "c": 4.745}, "sites": [["Rb", "2e", 0, 0.5, 0.5], ["Cr", "1a", 0, 0, 0], ["Cl", "1b", 0, 0, 0.5], ["Cl", "4j", 0.2366, 0.2366, 0]], "relaxed_in": "r²SCAN+U+rVV10 (U = 1 eV on Cr)", "starting_structure": "a guess, made by putting other elements into a structure that a learned potential had relaxed, and scaling its cell"}, "ground_state": {"method": "r²SCAN+U+rVV10", "program": "dft", "energy_above_hull_meV_per_atom": 36, "magnetic_order": "antiferromagnetic"}, "notes_on_the_results": {"notes": ["Every transition is moved up by 1.11 eV, which makes the least direct gap 3.00 eV, as in HSE06. The band gap in HSE06 is 2.97 eV, and without phonons nothing is absorbed between the two.", "The transition across r²SCAN+U+rVV10's least direct gap is forbidden or nearly so: its Kane energy 2|p|²/m is under 0.01 eV. The first transition at that point whose mean Kane energy is 1 eV or more lies 2.26 eV higher.", "Direct absorption that is under 1 per μm, but can still matter in a thick piece, begins at the least direct gap of 3.00 eV.", "Some polarisation reaches 1 per μm at 3.41 eV, and at 3.76 eV all of them do, a spread of 0.35 eV. By axis, it is first reached at 3.41 eV across c and 3.76 eV along c.", "Up to 10 eV, the mean ε₂, smoothed by 0.1 eV, has 5 peaks, of which the lowest in energy and the most prominent are 1.2 at 3.9 eV, 4.4 at 6.1 eV, 1.8 at 6.9 eV and 1.5 at 7.8 eV.", "Sunlight (AM1.5G) offers 2.0 mA/cm² above the band gap of 2.97 eV, of which a film 500 nm thick on a mirror, with no reflection at its front, absorbs 0.5. With only the radiative loss of a perfect absorber with that gap, a film's efficiency would be 1.3%."]}, "run_times": {"this_property": ["HSE06 single point with band energies (16 atoms, 3×3×3 k-mesh, bands at 5 k-points, spin-polarised): 74 s on 16 vCPUs (Intel Xeon).", "r²SCAN+U+rVV10 single point with independent-particle optics (16 atoms, 96 k-points, 48-point k-mesh for the optics, 160 bands, k·p interpolation between the k-points, spin-polarised): 88 s on 16 vCPUs (Intel Xeon).", "r²SCAN+U+rVV10 single point with independent-particle optics (16 atoms, 96 k-points, 1 k-point for the optics, 40 empty bands, spin-polarised): 36 s on 16 vCPUs (Intel Xeon).", "Together these used 53 vCPU-minutes."]}}